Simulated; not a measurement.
{"formula": "Li2Sc2NpS6", "space_group": "C2/m", "property": "effective masses", "method": {"name": "r²SCAN without spin–orbit coupling or phonons, as the bare bands' conductivity masses, averaged over each edge's carriers at 300 K", "program": "The DFT code and BoltzTraP2 26.3.1"}, "notes": ["A carrier's mass is the harmonic mean over directions.", "The distance to the next band is the least at one k-point, among the states within 0.1 eV of the edge.", "The moments are held in their order, which a real crystal may have lost at 300 K. Another order, even of nearly the same energy, can halve or double a heavy mass.", "Values are capped at 50 mₑ. A heavier mass is only rough, and the interpolation's noise can make it far too light.", "In reality an actinide's 5f bands are much changed by spin–orbit coupling and by correlation, which are left out, so the figures for any edge that is made of them are only a rough guide.", "The remaining notes are on the crystal's structure and ground state.", "A partly filled 5f shell has several states in r²SCAN, and a calculation can end in one that is up to 0.1 eV per atom above the lowest, with another gap and another ranking of the magnetic orders.", "The ground state's moments on neptunium are the spins alone, without the orbital moments that spin–orbit coupling brings. The real moments on neptunium, and their order, may be quite different, or they may vanish.", "r²SCAN puts the filled 5f levels of neptunium too high and the empty ones too low, so the real gap may be much wider than r²SCAN's.", "With spin–orbit coupling a gap in r²SCAN is usually too narrow, so it needn't be nearer the real one than the gap without.", "r²SCAN can choose the wrong magnetic order, or give one to a crystal that really has none."], "caution": "Some of these results are doubtful; see the notes after them.", "structure": {"cell": {"a": 6.55, "b": 11.402, "c": 6.499, "beta": 109.77}, "sites": [["Li", "4g", 0, 0.1714, 0], ["Sc", "4h", 0, 0.3342, 0.5], ["Np", "2c", 0, 0, 0.5], ["S", "4i", 0.2598, 0, 0.262], ["S", "8j", 0.2468, 0.1741, 0.7369]], "relaxed_in": "r²SCAN", "starting_structure": "a calculated one from the Alexandria database"}, "values": {"electron_mass_mₑ": 3.6, "electron_masses_by_direction_mₑ": {"along b": 1.6, "along a": 4.9, "normal to the ab plane": "over 50"}, "electron_density_of_states_mass_mₑ": 6.5, "effective_density_of_conduction_states_at_300_K_per_cm3": 4.1e+20, "distance_to_the_next_conduction_band_of_its_spin_eV": 0.02, "hole_mass_mₑ": 10, "hole_masses_by_direction_mₑ": {"along a": 5.3, "along b": 12, "normal to the ab plane": 40}, "hole_density_of_states_mass_mₑ": 10, "effective_density_of_valence_states_at_300_K_per_cm3": 8.3e+20, "distance_to_the_next_valence_band_of_its_spin_eV": 0.0}, "ground_state": {"method": "r²SCAN", "program": "dft", "energy_above_hull_meV_per_atom": 36, "magnetic_order": "antiferromagnetic"}, "notes_on_the_results": {"notes": ["Electrons: 1.63 mₑ along b, 4.90 along a and 130 normal to the ab plane, with a harmonic mean of 3.63. Their density-of-states mass, with all bands and valleys, is 6.49 mₑ. At the edge's own wavevector, the next band of its spin lies 0.15 eV higher. Among the states within 0.1 eV of the edge, that vertical distance falls to about 0.02 eV.", "The gap of these bands, 1.43 eV, is well under HSE06's, 2.80, so their edges may be other states than the real ones, or have other shapes.", "The magnetic cell is twice as large as the crystal's primitive cell. That folds the bands, so the next band can be the same one, brought from another wavevector."], "on_the_method": {"known_error": "We have no test on magnets or on bands as narrow as its electrons' and holes', whose masses depend strongly on the functional, and whose real carriers often hop as small polarons."}}, "run_times": {"this_property": ["r²SCAN single point with band energies, 6 runs (22 atoms, 96 k-points, spin-polarised): from 52 s (bands at 1 k-point) to 2.7 min (bands at 320 k-points) on 16 vCPUs (Intel Xeon), summing to 11 min.", "BoltzTraP2, band interpolation and Boltzmann transport (22 atoms, 16 bands, 560 irreducible k-points): 5 s on 4 vCPUs (AMD EPYC).", "Together these used 3.0 vCPU-hours."]}}